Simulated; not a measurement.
{"formula": "LuRh2", "space_group": "Fd-3m", "property": "relaxed structure and ground state", "method": {"name": "optB88-vdW", "program": "VASP 6.6.1", "in_general": "The crystal is relaxed with density functional theory in VASP, a plane-wave PAW code, using optB88-vdW, a nonlocal van der Waals functional, with spin. DFT starts from a learned potential's guess (PET-MAD or PET-OMat) where that lies near the starting structure, and from the starting structure too where the guess goes far. A few collinear magnetic orders are tried wherever a moment survives, and the relaxation keeps the starting symmetry unless such an order lowers it. All this is at 0 K, for perfectly ordered crystals, without zero-point energy, spin–orbit coupling or a Hubbard U. VASP gives the energies, forces and stresses, and our own optimiser moves the atoms and the cell, with the stress corrected for the finite cutoff."}, "structure": {"origin_choice": 2, "cell": {"a": 7.456}, "sites": [["Lu", "8a", 0.125, 0.125, 0.125], ["Rh", "16d", 0.5, 0.5, 0.5]], "relaxed_in": "optB88-vdW", "starting_structure": "a measured one from the Crystallography Open Database", "before_relaxation": {"space_group": "Fd-3m", "origin_choice": 2, "cell": {"a": 7.416}, "sites": [["Lu", "8a", 0.125, 0.125, 0.125], ["Rh", "16d", 0.5, 0.5, 0.5]]}}, "values": {"volume_Å3_per_atom": 17.27, "density_g_per_cm3": 12.2, "formation_energy_eV_per_atom": -0.763, "band_gap_eV": 0.0, "magnetic_order": "none"}, "measured": ["Measured at an unlisted temperature: a = 7.416 Å (Transactions of the Metallurgical Society of AIME 236, 1509, 1966; COD 1537888). The relaxed volume is 1.6% larger."], "notes_on_the_results": {"notes": ["Relaxed LuRh₂: space group Fd-3m, 6 atoms in the primitive cell, 17.27 Å³ per atom, 12.20 g/cm³", "Neighbours: Lu has 12 Rh at 3.09 Å and 4 Lu at 3.23 Å. Rh has 6 Rh at 2.64 Å and 6 Lu at 3.09 Å [icosahedron].", "Formation energy: −0.763 eV per atom, from hcp Lu (space group P6_3/mmc) and fcc Rh (space group Fm-3m).", "Magnetism: no moments. No lower state came from starting with parallel spins.", "Band gap (optB88-vdW): none, so it is a metal. The density of states at the Fermi level, averaged over about 0.1 eV, is 0.56 per eV per atom."]}, "run_times": {"this_calculation": ["VASP, optB88-vdW single point, 4 runs (6 atoms): from 36 s (6×6×6 k-mesh, light settings) to 76 s (6×6×6 k-mesh, spin-polarised, light settings) on 16 vCPUs, summing to 3.7 min.", "The learned potential PET-OMat, finite-difference Hessian to precondition DFT's relaxation (6 atoms): 8 s on 4 vCPUs (Intel Xeon).", "VASP, optB88-vdW relaxation (6 atoms, 6×6×6 k-mesh, 3 steps): 3.1 min on 16 vCPUs (Intel Xeon).", "VASP, optB88-vdW single point with band energies (6 atoms, 432 k-points, bands at 45 k-points): 68 s on 16 vCPUs (Intel Xeon).", "Together these used 2.1 vCPU-hours."]}}